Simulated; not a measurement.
{"formula": "RbTe6", "space_group": "C2/c", "property": "Bader charges", "method": {"name": "r²SCAN+rVV10, with Bader's analysis of the density", "program": "our DFT code", "known_error": "In our tests on over 100 crystals, our DFT code's and VASP's mean charges of an element differed by 0.01 e in the median, and by about 0.3 e at most, in perchlorates, where our DFT code's match a calculation with all the electrons."}, "notes": ["A Bader charge is not an oxidation state: in a salt it's usually smaller, and in an alloy it also counts how the atoms share the space.", "Our own script averages the atoms' charges, and gives any maximum of the density on a bond between two like atoms of a non-metal or metalloid to those atoms.", "Electrons between the atoms, as in an electride, count as an atom's unless the density has a maximum there.", "The values leave out spin–orbit coupling."], "structure": {"cell": {"a": 11.406, "b": 7.428, "c": 12.51, "beta": 109.02}, "sites": [["Rb", "4e", 0, 0.136, 0.25], ["Te", "8f", 0.0794, 0.1997, 0.5625], ["Te", "8f", 0.1858, 0.4539, 0.0969], ["Te", "8f", 0.2119, 0.4797, 0.8537]], "relaxed_in": "r²SCAN+rVV10", "starting_structure": "a calculated one from the Materials Project"}, "values": {"mean_charges_e": {"Rb": 0.78, "Te": -0.13}, "mean_basin_volumes_Å3": {"Rb": 27.0, "Te": 37.3}}, "ground_state": {"method": "r²SCAN+rVV10", "program": "our DFT code", "energy_above_hull_meV_per_atom": 8, "magnetic_order": "none"}, "run_times": {"this_property": ["Our DFT code, r²SCAN+rVV10 single point with Bader charges (14 atoms, 192 k-points): 35 s on 16 vCPUs (AMD EPYC)."]}}